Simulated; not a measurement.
{"formula": "Sc6AuIn5", "space_group": "Cmmm", "property": "altermagnetism and spin splitting", "method": {"name": "r²SCAN", "program": "dft", "known_error": "Its classing of a given order agreed with a second analysis for all 137 antiferromagnets in our tests, so it is as sure as the calculated order and structure."}, "notes": ["The values leave out spin–orbit coupling."], "caution": "The crystal's structure or ground state is in some doubt; see the notes after the results.", "values": {"is_altermagnet": false}, "structure": {"cell": {"a": 4.514, "b": 13.56, "c": 8.503}, "sites": [["Sc", "4k", 0, 0, 0.2414], ["Sc", "8n", 0, 0.3354, 0.2457], ["Au", "2b", 0.5, 0, 0], ["In", "2c", 0.5, 0, 0.5], ["In", "4i", 0, 0.1653, 0], ["In", "4j", 0, 0.1666, 0.5]], "relaxed_in": "r²SCAN", "starting_structure": "a calculated one from the Alexandria database"}, "ground_state": {"method": "r²SCAN", "program": "dft", "energy_above_hull_meV_per_atom": 33, "magnetic_order": "antiferromagnetic", "kind_of_order_is_decided_in_this_method": false}, "notes_on_the_results": {"notes": ["In the calculated order, spins are parallel out to 3.23 Å, and opposed in all of the Sc1–Sc1 pairs at 4.11 Å and in all of the Sc2–Sc2 pairs at 4.18 Å. An element's sites are numbered as they come in the structure. The real crystal's pattern can be another.", "It isn't an altermagnet, since an inversion takes one spin's atoms to the other's, which makes the two spins' bands the same at every k-point. None of the orders that were searched is one.", "The remaining notes are on the crystal's structure and ground state.", "The magnetic order is undecided, since the lowest states are too close to rank with confidence. DFT often gives a metal weak moments that the real one lacks, so this one's may not be real."]}}